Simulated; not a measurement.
{"formula": "Cu3Ga3SiSe8", "space_group": "P-4", "property": "refractive index and optical absorption", "method": {"name": "r²SCAN by independent particles, moved to HSE06's gap, without excitons, local fields, phonons or spin–orbit coupling", "program": "dft", "known_error": "In our tests on 54 crystals with direct gaps over 1.2 eV, it missed the refractive index measured below the gap by 3% on average, while Abbe numbers were about a quarter too high, and absorption near the edge was often only half the measured."}, "notes": ["The onsets share the error of HSE06's gap. In our tests on 80 compounds of Cu or Ag, HSE06 missed the measured gap by 0.35 eV on average, and was usually too narrow.", "The remaining notes are on the crystal's structure and ground state.", "r²SCAN puts Cu's and Ag's filled d levels too high, so such a compound's gap is typically 0.6 to 1.1 eV too narrow, and can close."], "caution": "Some of these results are doubtful; see the notes after them.", "structure": {"cell": {"a": 5.612, "c": 10.688}, "sites": [["Cu", "1a", 0, 0, 0], ["Cu", "2g", 0, 0.5, 0.2611], ["Ga", "1c", 0.5, 0.5, 0], ["Ga", "2g", 0, 0.5, 0.7418], ["Si", "1b", 0, 0, 0.5], ["Se", "4h", 0.2479, 0.2488, 0.3895], ["Se", "4h", 0.247, 0.7483, 0.1297]], "relaxed_in": "r²SCAN", "starting_structure": "a calculated one from the Materials Project"}, "values": {"refractive_index_at_long_wavelengths": 2.74, "electronic_permittivity": 7.48, "refractive_index_at_589_nm": 3.14, "refractive_index_at_589_nm_by_polarisation": {"across c": 3.15, "along c": 3.11}, "birefringence_at_long_wavelengths": 0.022, "birefringence_at_589_nm": 0.044, "abbe_number": null, "onset_of_direct_absorption_at_1_per_μm_eV": 2.02, "onset_above_band_gap_eV": 0.04, "onset_of_direct_absorption_at_10_per_μm_eV": 2.79, "direct_absorption_at_589_nm_per_μm": 2.3, "efficiency_of_an_ideal_solar_cell_0.5_μm_thick_by_direct_absorption_percent": 21.5}, "ground_state": {"method": "r²SCAN", "program": "dft", "energy_above_hull_meV_per_atom": 6, "magnetic_order": "none"}, "notes_on_the_results": {"notes": ["Every transition is moved up by 0.77 eV, which makes the least direct gap 1.98 eV, as in HSE06. That is also its band gap.", "The transition across r²SCAN's least direct gap, at Γ, is allowed: its Kane energy 2|p|²/m is 6.33 eV, as a mean over polarisations (6.8 across c and 5.4 along c). That is summed over the 3 transitions within about 0.03 eV of the lowest.", "The polarisations' onsets lie close together: their spread, from where one reaches 1 per μm to where all do, is 0.02 eV.", "Up to 9 eV, the mean ε₂, smoothed by 0.1 eV, has peaks of 6.7 at 3.4 eV and 9.9 at 6.8 eV.", "Light of 589 nm lies above the direct gap, so the index there is the real part of a complex one, which we haven't tested and which can change fast with the wavelength. The mean index rises by 0.2527 from 656 to 486 nm, for an Abbe number of 8.5, which doesn't count, since the crystal absorbs at or near those wavelengths.", "Sunlight (AM1.5G) offers 14.9 mA/cm² above the band gap of 1.98 eV, of which a film 500 nm thick on a mirror, with no reflection at its front, absorbs 13.9. With only the radiative loss of a perfect absorber with that gap, a film's efficiency would be 21.5%."]}, "run_times": {"this_property": ["HSE06 single point with band energies (15 atoms, 75 k-points, bands at 6 k-points): 67 s on 16 vCPUs (AMD EPYC).", "r²SCAN single point with independent-particle optics (15 atoms, 75 k-points, 177 bands, k·p interpolation between the k-points): 1.7 min on 4 vCPUs (AMD EPYC).", "r²SCAN single point with independent-particle optics (15 atoms, 75 k-points, 1 k-point for the optics, 22 empty bands): 38 s on 4 vCPUs (AMD EPYC).", "Together these used 27 vCPU-minutes."]}}